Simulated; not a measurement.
{"material": "HfO2 with Sc on 3.12% of the cation sites and H on 1.56% of the anion sites, stress-free", "series": ["HfO2 with 1 Sc on cation sites and 1 X on anion sites, in a cell of 32 formula units, stress-free: the element X changes", "Fluorite oxides with 1 Sc on cation sites and 1 H on anion sites, in a cell of 32 formula units, stress-free: the host changes", "HfO2 with 1 X on cation sites and 1 H on anion sites, in a cell of 32 formula units, stress-free: the element X changes", "HfO2 with n Sc on cation sites and n H on anion sites, in a cell of 32 formula units, stress-free: the number n changes"], "method": "Plane-wave PAW DFT in our DFT code, with static nuclei, in a neutral periodic cell of 32 formula units, Hf31ScO63H. Structures were searched with the learned potential PET-MAD, which also proposed the steps, and relaxed on r²SCAN+rVV10's forces at the k-point (¼, ¼, ¼). Values in r²SCAN, PBEsol and LDA are each relaxed again in that functional, on its own lattice, and HSE06's are single points on the r²SCAN+rVV10 structures. Energies, gaps and charges are taken on four k-points that include Γ, after a search for lower electronic states, which also tries spin in the main method, and in the others if the gap is narrow. A gap is between the last filled and the first empty level there, a defect's included. The smooth cutoff is centred at 570 eV, or 510 eV in HSE06. The cell's edges are free and its angles held, but for the monoclinic phase's own. The polar phase's long axis is a, its polar and spacer layers alternate along b, and its polar axis is c. Space groups are those of the pure oxides. Each phase was tested for a plateau by relaxing its atoms further, towards 0.001 eV/Å, and then its cell if they moved, and any fall of over 0.5 meV per formula unit was kept. The cations are in one fixed quasi-random arrangement. Coordinations are Hoppe's effective ones, with their weighted bond lengths. PET-MAD tried each compensating vacancy or guest anion on each site in turn, separately in each stress-free phase. The search for the tetragonal phase leans against forms in which Hf and Zr lose their eighth bond, and of two searches for a sevenfold phase, one that keeps it whole is preferred to one that half collapses. Two cells' levels are lined up by the mean electrostatic potential at their O atoms. There is no vibrational, surface or interface energy.", "known_errors": ["The checks against measurements give mean differences, for r²SCAN+rVV10 unless another method is named. Our marks were set beforehand. A value's is in brackets, and changes between compositions or stresses have to be within 50% of their size, with 80% going the right way.", "The polar phase's lattice constants, against measured ones of HfO2 with Ce, Y or Zr and of ZrO2: 0.6% off on 16 values (mark 1%). This met our marks.", "The HSE06 gap, against a film of Hf0.5Zr0.5O2: 6% too high on 1 value (mark 10%). This met our marks.", "The tetragonal phase's energy over the monoclinic's at 0 K, against the heats of that change in hot HfO2 and ZrO2: 28% too high on 2 values (mark 30%); the change is 98% off. This missed our marks.", "Whether the dopants with which one lab found a high remanent polarisation (Y, La, Sr, Ba, Nd, Sm and Er) favour polar over monoclinic HfO2, at 6.25%, more than those with a low one (Al, Ga, In, Mg, Co and Ni): 42 of 42 pairs go the right way. This met our marks. The order within either group wasn't tested.", "Which way HfO2's phases move with more Y, Sr, Ba, Mg or Ce, against experiment: 5 of 6 go the right way. This met our marks. The wrong one is Mg's.", "Other dopants weren't checked, nor the effects of vacancies or strain.", "VASP's r²SCAN+rVV10 differs by 6% on 23 energies (of 36 meV per formula unit on average).", "In undoped crystals, on 33 energies (of 47 meV per formula unit on average), the differences from the RPA are 6% for r²SCAN+rVV10, 33% for r²SCAN, 13% for PBEsol, 35% for LDA and 50% for HSE06.", "A doped cell's stress-free phases are searched twice, the second time harder. So a lower form may remain.", "Another quasi-random arrangement of the dopants changed 84 energies between phases by 24% on average, and 28 meV per formula unit at most."], "energy_over_the_polar_phase_meV_per_formula_unit": {"monoclinic (P2₁/c)": {"r²SCAN+rVV10": -46.4, "r²SCAN": -63.8, "PBEsol": -62.5, "LDA": -51.5, "HSE06": -71.6, "methods_agree_on_the_sign": "yes"}, "antipolar orthorhombic (Pbca)": {"r²SCAN+rVV10": -18.2, "r²SCAN": -14.6, "PBEsol": -15.3, "LDA": -17.1, "HSE06": -11.9, "methods_agree_on_the_sign": "yes"}, "tetragonal (P4₂/nmc)": {"r²SCAN+rVV10": 77.9, "r²SCAN": 79.6, "PBEsol": 72.3, "LDA": 65.1, "HSE06": 74.3, "methods_agree_on_the_sign": "yes"}, "non-polar orthorhombic (Pbcn)": {"r²SCAN+rVV10": 73.2, "r²SCAN": 28.5, "PBEsol": 70.1, "LDA": 130.2, "HSE06": 4.3, "methods_agree_on_the_sign": "yes"}}, "lowest_of_these": {"r²SCAN+rVV10": "monoclinic", "r²SCAN": "monoclinic", "PBEsol": "monoclinic", "LDA": "monoclinic", "HSE06": "monoclinic"}, "changes": {"from": "HfO2, stress-free", "the monoclinic (P2₁/c) phase's energy over the polar phase's, in meV per formula unit": {"r²SCAN+rVV10": -2.2, "r²SCAN": -2.1, "PBEsol": -1.7, "LDA": -1.9, "HSE06": -2.3, "methods_agree_on_the_sign": "too close to tell"}, "the antipolar orthorhombic (Pbca) phase's energy over the polar phase's, in meV per formula unit": {"r²SCAN+rVV10": 1.6, "r²SCAN": 1.4, "PBEsol": 1.4, "LDA": 1.5, "HSE06": 1.5, "methods_agree_on_the_sign": "too close to tell"}, "the tetragonal (P4₂/nmc) phase's energy over the polar phase's, in meV per formula unit": {"r²SCAN+rVV10": -3.4, "r²SCAN": -3.1, "PBEsol": -3.0, "LDA": -3.2, "HSE06": -2.9, "methods_agree_on_the_sign": "yes"}, "the non-polar orthorhombic (Pbcn) phase's energy over the polar phase's, in meV per formula unit": {"r²SCAN+rVV10": 7.3, "r²SCAN": 8.1, "PBEsol": 7.5, "LDA": 7.2, "HSE06": 8.4, "methods_agree_on_the_sign": "yes"}, "the polar phase's gap, in eV": {"r²SCAN+rVV10": -0.19, "r²SCAN": -0.18, "PBEsol": -0.14, "LDA": -0.13, "HSE06": -0.17, "methods_agree_on_the_sign": "yes"}, "the polar phase's last filled and first empty levels, in eV": {"HSE06": [0.02, -0.15]}}, "phases": {"polar orthorhombic (Pca2₁)": {"search": "PET-MAD relaxed 91 starts, of which 91 kept this phase, and r²SCAN+rVV10 refined 8.", "r²SCAN+rVV10": {"a_b_c_A": [5.226, 5.017, 5.045], "volume_per_cation_site_A3": 33.07, "by_element": {"Sc": {"coordination": 6.9, "bond_A": 2.15, "bader_charge_e": 2.11}, "Hf": {"coordination": 6.8, "bond_A": 2.13, "bader_charge_e": 2.73}, "O": {"coordination": 3.4, "bond_A": 2.129, "bader_charge_e": -1.37}, "H": {"coordination": 3.0, "bond_A": 2.174, "bader_charge_e": -0.66}}, "mean_anion_shifts_from_fluorite_A": {"tetragonal_along_a": 0.349, "polar_along_c": 0.283, "antipolar_along_c": 0.284}, "rms_shift_from_the_pure_phase_A": 0.04}, "r²SCAN": {"a_b_c_A": [5.242, 5.028, 5.061]}, "PBEsol": {"a_b_c_A": [5.223, 5.016, 5.043]}, "LDA": {"a_b_c_A": [5.177, 4.976, 4.999]}, "gap_eV": {"r²SCAN+rVV10": 4.79, "r²SCAN": 4.8, "PBEsol": 4.24, "LDA": 4.24, "HSE06": 5.97}, "lowest_sites_found": [{"what": "H", "bonded_sites": ["Hf", "Hf", "Sc"], "nearest_dopant_A": 2.0}]}, "monoclinic (P2₁/c)": {"search": "PET-MAD relaxed 91 starts, of which 91 kept this phase, and r²SCAN+rVV10 refined 6.", "r²SCAN+rVV10": {"a_b_c_A": [5.263, 5.093, 5.177], "angles_deg": [90.0, 90.0, 99.4], "volume_per_cation_site_A3": 34.23, "by_element": {"Sc": {"coordination": 6.8, "bond_A": 2.145, "bader_charge_e": 2.11}, "Hf": {"coordination": 6.7, "bond_A": 2.124, "bader_charge_e": 2.72}, "O": {"coordination": 3.5, "bond_A": 2.126, "bader_charge_e": -1.36}, "H": {"coordination": 2.9, "bond_A": 2.124, "bader_charge_e": -0.63}}}, "r²SCAN": {"a_b_c_A": [5.293, 5.116, 5.175], "angles_deg": [90.0, 90.0, 99.6]}, "PBEsol": {"a_b_c_A": [5.271, 5.099, 5.17], "angles_deg": [90.0, 90.0, 99.7]}, "LDA": {"a_b_c_A": [5.216, 5.05, 5.135], "angles_deg": [90.0, 90.0, 99.7]}, "gap_eV": {"r²SCAN+rVV10": 4.61, "r²SCAN": 4.62, "PBEsol": 4.0, "LDA": 3.97, "HSE06": 5.73}, "last_filled_and_first_empty_levels'_shifts_from_the_polar_phase_eV": {"HSE06": [0.01, -0.22]}, "lowest_sites_found": [{"what": "H", "bonded_sites": ["Hf", "Hf", "Sc"], "nearest_dopant_A": 2.0}]}, "antipolar orthorhombic (Pbca)": {"search": "PET-MAD relaxed 91 starts, of which 91 kept this phase, and r²SCAN+rVV10 refined 10.", "r²SCAN+rVV10": {"a_b_c_A": [5.215, 4.99, 5.05], "volume_per_cation_site_A3": 32.85, "by_element": {"Sc": {"coordination": 7.0, "bond_A": 2.151, "bader_charge_e": 2.11}, "Hf": {"coordination": 6.9, "bond_A": 2.133, "bader_charge_e": 2.73}, "O": {"coordination": 3.5, "bond_A": 2.131, "bader_charge_e": -1.37}, "H": {"coordination": 3.0, "bond_A": 2.177, "bader_charge_e": -0.66}}}, "r²SCAN": {"a_b_c_A": [5.225, 5.005, 5.064]}, "PBEsol": {"a_b_c_A": [5.213, 4.99, 5.047]}, "LDA": {"a_b_c_A": [5.172, 4.948, 5.002]}, "gap_eV": {"r²SCAN+rVV10": 4.79, "r²SCAN": 4.79, "PBEsol": 4.19, "LDA": 4.18, "HSE06": 5.91}, "last_filled_and_first_empty_levels'_shifts_from_the_polar_phase_eV": {"HSE06": [-0.08, -0.15]}, "lowest_sites_found": [{"what": "H", "bonded_sites": ["Hf", "Hf", "Sc"], "nearest_dopant_A": 2.0}]}, "tetragonal (P4₂/nmc)": {"search": "PET-MAD relaxed 91 starts, of which 91 kept this phase, and r²SCAN+rVV10 refined 17.", "r²SCAN+rVV10": {"a_b_c_A": [5.169, 5.045, 5.045], "volume_per_cation_site_A3": 32.89, "by_element": {"Sc": {"coordination": 6.6, "bond_A": 2.141, "bader_charge_e": 2.11}, "Hf": {"coordination": 6.6, "bond_A": 2.138, "bader_charge_e": 2.74}, "O": {"coordination": 3.3, "bond_A": 2.139, "bader_charge_e": -1.37}, "H": {"coordination": 2.4, "bond_A": 2.092, "bader_charge_e": -0.64}}, "rms_shift_from_the_pure_phase_A": 0.05, "share_of_Hf_and_Zr_with_eight_bonds_of_those_that_vacancies_allow": 1}, "r²SCAN": {"a_b_c_A": [5.197, 5.057, 5.057]}, "PBEsol": {"a_b_c_A": [5.16, 5.043, 5.043]}, "LDA": {"a_b_c_A": [5.095, 5.001, 5.001]}, "gap_eV": {"r²SCAN+rVV10": 4.99, "r²SCAN": 5.03, "PBEsol": 4.32, "LDA": 4.19, "HSE06": 6.05}, "last_filled_and_first_empty_levels'_shifts_from_the_polar_phase_eV": {"HSE06": [0.11, 0.19]}, "lowest_sites_found": [{"what": "H", "bonded_sites": ["Hf", "Hf", "Hf", "Sc"], "nearest_dopant_A": 2.1}]}, "non-polar orthorhombic (Pbcn)": {"search": "PET-MAD relaxed 91 starts, of which 91 kept this phase, and r²SCAN+rVV10 refined 10.", "r²SCAN+rVV10": {"a_b_c_A": [5.706, 4.904, 5.202], "volume_per_cation_site_A3": 36.39, "by_element": {"Sc": {"coordination": 5.8, "bond_A": 2.096, "bader_charge_e": 2.12}, "Hf": {"coordination": 5.8, "bond_A": 2.08, "bader_charge_e": 2.74}, "O": {"coordination": 2.9, "bond_A": 2.079, "bader_charge_e": -1.37}, "H": {"coordination": 2.9, "bond_A": 2.173, "bader_charge_e": -0.67}}}, "r²SCAN": {"a_b_c_A": [5.735, 4.905, 5.221]}, "PBEsol": {"a_b_c_A": [5.708, 4.907, 5.198]}, "LDA": {"a_b_c_A": [5.637, 4.884, 5.146]}, "gap_eV": {"r²SCAN+rVV10": 5.28, "r²SCAN": 5.25, "PBEsol": 4.65, "LDA": 4.67, "HSE06": 6.4}, "last_filled_and_first_empty_levels'_shifts_from_the_polar_phase_eV": {"HSE06": [-0.35, 0.08]}, "lowest_sites_found": [{"what": "H", "bonded_sites": ["Hf", "Hf", "Sc"], "nearest_dopant_A": 2.0}]}}, "r²SCAN+rVV10_structure_of_the_polar_phase": {"cell_A": [[10.453, 0.0, 0.0], [0.0, 10.034, 0.0], [0.0, 0.0, 10.09]], "fractional_positions": {"Sc": "0.0207 0.0169 0.0044", "Hf": "0.0164 0.0090 0.4992; 0.9836 0.2405 0.2487; 0.9843 0.2397 0.7506; 0.0163 0.5091 0.0012; 0.0167 0.5071 0.4988; 0.9848 0.7427 0.2505; 0.9854 0.7379 0.7444; 0.2323 0.0090 0.2491; 0.2314 0.0086 0.7519; 0.2658 0.2408 0.9988; 0.2665 0.2403 0.4999; 0.2341 0.5089 0.2497; 0.2335 0.5078 0.7507; 0.2651 0.7436 0.9999; 0.2668 0.7418 0.5000; 0.5168 0.0094 0.9998; 0.5168 0.0091 0.4997; 0.4834 0.2411 0.2498; 0.4837 0.2402 0.7493; 0.5144 0.5075 0.0004; 0.5162 0.5086 0.5004; 0.4832 0.7418 0.2505; 0.4829 0.7417 0.7499; 0.7351 0.0102 0.2482; 0.7354 0.0095 0.7495; 0.7679 0.2399 0.9992; 0.7666 0.2412 0.4998; 0.7341 0.5078 0.2510; 0.7334 0.5080 0.7513; 0.7609 0.7390 0.0030; 0.7656 0.7412 0.5003", "O": "0.1329 0.1473 0.1255; 0.1175 0.1456 0.3749; 0.1323 0.1442 0.6244; 0.1211 0.1504 0.8741; 0.0655 0.4121 0.1817; 0.1846 0.4107 0.4315; 0.0659 0.4109 0.6813; 0.1850 0.4136 0.9332; 0.1333 0.6460 0.1252; 0.1176 0.6451 0.3754; 0.1325 0.6453 0.6250; 0.1136 0.6468 0.8756; 0.0671 0.9105 0.1836; 0.1845 0.9112 0.4321; 0.0642 0.9105 0.6813; 0.1788 0.9084 0.9288; 0.3829 0.1047 0.1241; 0.3676 0.1046 0.3746; 0.3828 0.1047 0.6247; 0.3683 0.1035 0.8749; 0.3162 0.3394 0.1814; 0.4345 0.3387 0.4320; 0.3157 0.3389 0.6818; 0.4342 0.3386 0.9304; 0.3832 0.6054 0.1255; 0.3673 0.6050 0.3753; 0.3826 0.6046 0.6253; 0.3651 0.6061 0.8754; 0.3168 0.8400 0.1810; 0.4344 0.8392 0.4315; 0.3155 0.8392 0.6816; 0.4346 0.8399 0.9314; 0.6323 0.1460 0.1244; 0.6179 0.1452 0.3744; 0.6328 0.1454 0.6246; 0.6178 0.1445 0.8746; 0.5654 0.4114 0.1821; 0.6841 0.4110 0.4316; 0.5660 0.4110 0.6820; 0.6847 0.4120 0.9324; 0.6327 0.6448 0.1258; 0.6170 0.6455 0.3757; 0.6333 0.6448 0.6262; 0.6146 0.6447 0.8764; 0.5677 0.9101 0.1800; 0.6849 0.9107 0.4306; 0.5667 0.9107 0.6812; 0.6891 0.9106 0.9316; 0.8814 0.1073 0.1254; 0.8678 0.1045 0.3749; 0.8826 0.1046 0.6241; 0.8680 0.1053 0.8736; 0.8164 0.3406 0.1806; 0.9339 0.3388 0.4306; 0.8157 0.3393 0.6811; 0.9334 0.3421 0.9295; 0.8829 0.6067 0.1244; 0.8668 0.6051 0.3751; 0.8832 0.6033 0.6245; 0.8660 0.6142 0.8752; 0.8182 0.8409 0.1769; 0.9340 0.8384 0.4325; 0.8171 0.8381 0.6840", "H": "0.9328 0.8383 0.9269"}}, "run_times": ["one phase's search with PET-MAD, and its r²SCAN+rVV10 relaxations in our DFT code, 10 runs (96 atoms): 470 to 2,682 s each on 8 vCPUs (AMD EPYC, AMD EPYC 9755, Intel Xeon).", "tighter r²SCAN+rVV10 relaxations of the phases in our DFT code, 5 runs (96 atoms): 62 to 108 s each on 8 vCPUs (AMD EPYC 9755).", "r²SCAN+rVV10 single points in our DFT code, with a search for lower electronic states and Bader charges (96 atoms): 2,385 s on 8 vCPUs (AMD EPYC 9755).", "the phases, bands and saddle relaxed again in r²SCAN, in our DFT code, with steps from PET-MAD (96 atoms): 3,057 s on 8 vCPUs (AMD EPYC 9755).", "tighter r²SCAN relaxations of the phases in our DFT code (96 atoms): 399 s on 8 vCPUs (AMD EPYC 9755).", "r²SCAN single points in our DFT code, with a search for lower electronic states (96 atoms): 967 s on 8 vCPUs (AMD EPYC 9755).", "the phases, bands and saddle relaxed again in PBEsol, in our DFT code, with steps from PET-MAD (96 atoms): 1,627 s on 8 vCPUs (AMD EPYC 9755).", "tighter PBEsol relaxations of the phases in our DFT code (96 atoms): 257 s on 8 vCPUs (AMD EPYC 9755).", "PBEsol single points in our DFT code, with a search for lower electronic states (96 atoms): 245 s on 8 vCPUs (AMD EPYC 9755).", "the phases, bands and saddle relaxed again in LDA, in our DFT code, with steps from PET-MAD (96 atoms): 1,866 s on 8 vCPUs (AMD EPYC 9755).", "tighter LDA relaxations of the phases in our DFT code (96 atoms): 368 s on 8 vCPUs (AMD EPYC 9755).", "LDA single points in our DFT code, with a search for lower electronic states (96 atoms): 308 s on 8 vCPUs (AMD EPYC 9755).", "HSE06 single points in our DFT code, with a search for lower electronic states, 2 runs (96 atoms): 83 to 89 s each on one H100.", "r²SCAN+rVV10 single points in our DFT code, with a search for lower electronic states (96 atoms): 247 s on 8 vCPUs (AMD EPYC 9755)."]}